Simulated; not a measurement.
{"formula": "SbTeCl", "space_group": "P6_3mc", "property": "electric field gradients and quadrupole couplings", "method": {"name": "r²SCAN+rVV10", "program": "dft", "known_error": "In our tests on 74 crystals, 83 quadrupole couplings of various elements lay typically 10% from the measured ones, and within 25% four times in five, though small ones can be far off."}, "notes": ["The gradients are for atoms at rest. Vzz is the tensor's principal value of largest size. A coupling is the size of eQVzz/h, for the isotope's tabulated quadrupole moment Q (Stone, IAEA, INDC(NDS)-0833, 2021).", "Spin–orbit coupling is left out, which can move the gradients at and beside Sb and Te. In our tests it moved some heavy elements' by next to nothing, and Bi's in Bi₂Se₃ by over half.", "The remaining notes are on the crystal's structure and ground state.", "The gap in r²SCAN+rVV10 is typically 20 to 30% too narrow, by our tests.", "With spin–orbit coupling a gap in r²SCAN+rVV10 is usually too narrow, so it needn't be nearer the real one than the gap without."], "structure": {"cell": {"a": 4.148, "c": 12.564}, "sites": [["Sb", "2b", "1/3", "2/3", 0], ["Te", "2b", "1/3", "2/3", 0.3634], ["Cl", "2a", 0, 0, 0.1337]], "relaxed_in": "r²SCAN+rVV10", "starting_structure": "a calculated one from the Alexandria database"}, "values": {"sites": {"Sb": {"Vzz_1e21_V_per_m2": -2.13, "asymmetry": 0.0, "isotope": "121Sb", "quadrupole_coupling_size_MHz": 28.0, "highest_NQR_line_MHz": 8.4}, "Te": {"Vzz_1e21_V_per_m2": -6.32, "asymmetry": 0.0}, "Cl": {"Vzz_1e21_V_per_m2": 1.26, "asymmetry": 0.0, "Vzz_axis": "along c", "isotope": "35Cl", "quadrupole_coupling_size_MHz": 2.49, "highest_NQR_line_MHz": 1.25}}}, "ground_state": {"method": "r²SCAN+rVV10", "program": "dft", "energy_above_hull_meV_per_atom": 4, "magnetic_order": "none"}, "notes_on_the_results": {"notes": ["By Löwdin's projections, Cl's p orbital along the axis of Vzz holds 1.82 electrons, and the two across it 1.82 each on average. These counts move charge from anions to cations, so they compare only between sites with like neighbours, and to about 0.03 electron. In our tests an imbalance of under 0.2 electron followed the gradient poorly."]}, "run_times": {"this_property": ["r²SCAN+rVV10 single point with electric field gradients (6 atoms, 243 k-points): 11 s on 4 vCPUs (Intel Xeon).", "r²SCAN+rVV10 single point (6 atoms, 243 k-points): 20 s on 4 vCPUs (Intel Xeon).", "Together these used 2.1 vCPU-minutes."]}}